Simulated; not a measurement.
{"material": "amorphous Si₇₉B₂₁ oxynitride with 40% N", "nominal_atomic_percent": {"B": 8.14, "N": 24.49, "O": 36.74, "Si": 30.63}, "how_its_cells_were_made": "The learned potential PET-MAD-S 1.6 cooled 6 melts of about 98 atoms (starting temperature 3800 to 4400 K) at 110 to 120 K/ps, with its pressure corrected to DFT's, to 45% of their starting temperature, and then to 300 K in a few ps. VASP, in r²SCAN+rVV10 without spin, then relaxed each glass's atoms and volume at 0 K. Springs kept the hot anions from pairing. So fast a quench leaves more disorder than a real glass has, and the composition may really crystallise or unmix.", "cell": "Number 2 of 6. One cell's values scatter about the glass's.", "atoms_in_the_cell": {"B": 8, "N": 24, "O": 36, "Si": 30}, "structure": {"method": "A learned potential's quench, last relaxed in r²SCAN+rVV10 by our DFT code.", "cubic_cell_side_angstrom": 10.454, "positions_angstrom": {"B": [[6.96, 2.03, 6.02], [10.06, 6.92, 1.76], [7.31, 4.64, 9.71], [5.0, 4.75, 0.14], [9.2, 4.48, 9.82], [8.71, 10.17, 10.09], [3.85, 5.4, 4.92], [3.63, 6.95, 2.98]], "N": [[5.89, 3.78, 3.6], [8.04, 2.36, 5.08], [8.55, 8.71, 9.82], [10.12, 7.28, 8.14], [8.29, 5.62, 10.23], [5.38, 6.07, 5.0], [8.1, 4.93, 3.9], [8.71, 7.46, 1.85], [2.53, 9.81, 3.72], [10.28, 9.52, 3.18], [6.23, 7.6, 0.28], [8.51, 7.72, 4.44], [0.1, 6.24, 2.97], [3.16, 5.8, 3.65], [0.98, 1.64, 8.78], [9.0, 0.3, 0.97], [6.88, 2.01, 2.33], [4.6, 7.95, 3.38], [3.44, 4.75, 6.0], [5.1, 9.09, 9.21], [2.85, 7.55, 1.85], [3.73, 2.07, 2.62], [8.18, 3.53, 9.33], [0.3, 0.66, 5.57]], "O": [[2.32, 4.11, 8.63], [1.91, 6.54, 7.05], [9.45, 1.49, 3.15], [4.13, 5.78, 0.15], [8.22, 10.32, 4.97], [3.06, 0.28, 9.56], [7.11, 7.18, 8.18], [1.09, 0.37, 0.92], [1.42, 1.47, 2.96], [7.03, 1.97, 7.38], [4.5, 0.15, 7.16], [4.35, 9.74, 1.42], [4.53, 6.77, 8.12], [5.97, 4.79, 9.63], [7.41, 9.65, 2.72], [8.53, 0.63, 9.06], [0.21, 7.15, 0.56], [3.93, 2.6, 7.42], [6.48, 0.11, 0.5], [9.49, 2.3, 7.28], [1.45, 2.97, 6.5], [3.77, 7.9, 5.85], [0.06, 4.23, 9.85], [1.47, 3.81, 3.1], [1.91, 5.3, 1.24], [8.48, 8.97, 6.99], [5.73, 1.77, 5.48], [0.75, 8.38, 5.6], [1.94, 2.81, 0.54], [2.78, 8.83, 7.86], [3.21, 1.41, 5.22], [0.74, 9.36, 9.39], [6.24, 8.71, 5.57], [4.96, 3.72, 1.03], [2.14, 7.1, 9.62], [10.11, 5.98, 5.68]], "Si": [[2.16, 2.72, 2.12], [5.71, 7.5, 9.0], [3.27, 7.39, 7.29], [5.28, 2.81, 2.34], [2.73, 6.48, 0.54], [7.5, 3.08, 3.62], [6.45, 5.23, 4.14], [8.32, 2.09, 8.37], [3.85, 9.89, 8.44], [7.47, 0.52, 1.72], [0.47, 7.07, 6.59], [0.89, 9.64, 4.59], [4.38, 1.52, 6.34], [10.35, 0.44, 2.07], [7.93, 7.31, 0.36], [9.32, 6.17, 4.25], [8.72, 8.69, 3.02], [9.22, 1.13, 4.76], [1.44, 0.31, 9.79], [3.5, 8.96, 2.54], [8.55, 8.01, 8.27], [2.8, 3.74, 7.08], [7.84, 8.87, 5.54], [1.32, 3.21, 9.53], [1.64, 5.39, 2.85], [5.1, 7.75, 4.98], [5.54, 9.25, 0.38], [0.54, 1.76, 7.02], [0.63, 7.74, 9.54], [2.87, 1.03, 3.72]]}}, "density": {"method": "The volume that VASP's r²SCAN+rVV10 gave after the learned potential's quench.", "known_error": "It was 4% from the measured density (root mean square) in 45 oxide glasses and dense films.", "g_per_cm3": 2.68}, "thermal_conductivity": {"method": "Calculated by the harmonic theory of Allen and Feldman, in r²SCAN+rVV10 without spin, by our plane-wave PAW DFT code. That relaxed the cell's atoms again at its volume, to 0.003 eV/Å, and found its force constants by perturbation theory, at 500 eV and Γ. They were interpolated to 4×4×4 wavevectors, with the long-ranged forces of the Born charges. A mode's diffusivity sums its couplings to the others by the heat flux, and we gave that sum's delta function a Gaussian's standard deviation of 1.8 meV, which is four spacings of the lower half of the modes. The modes have Bose–Einstein statistics, and the structure is frozen at every temperature. Anharmonicity, the long free paths of sound waves, any electrons' heat and a film's interfaces are left out.", "known_error": "It usually reads low, and it failed its check on films. For about 55 bulk oxide glasses at room temperature, it gave a median 0.8 of the measured value, and 0.65 to 1.1 for eight in ten. About a quarter of those were measured as diffusivities, which we multiplied by our own heat capacities. For 19 oxide and nitride films the median was 0.8 too, but that range was 0.5 to 1.6, and it predicted the changes between one laboratory's films no better than assuming none. In–Zn and In–Ga–Zn oxides read 0.45 to 0.75, and no oxide of Hf or Zr could be checked. Other temperatures are nearly unchecked, and the cold values can be much lower still, as Si₃N₄'s was at 100 K.", "at_300_k_w_per_m_k": 1.11, "along_x_y_and_z_at_300_k_w_per_m_k": [1.14, 0.972, 1.21], "by_temperature_w_per_m_k": {"100 K": 0.465, "150 K": 0.702, "200 K": 0.877, "250 K": 1.01, "300 K": 1.11, "400 K": 1.24, "500 K": 1.33, "600 K": 1.39}}, "dielectric_response": {"method": "Perturbation theory in r²SCAN+rVV10 by our DFT code, on a shifted 2×2×2 mesh, with the ions' part from the harmonic modes at Γ. One soft mode can dominate that part in a cell.", "known_error": "These weren't themselves checked against measurements. In 356 oxide cells both constants were a median 2% above those of a method in VASP, whose static constant erred by about 25% against measured oxides. That one was 1.6 to 1.8 times too high for five of nine films with much La or Zr, and only 0.4 to 0.6 of the four highest measured constants, those of Nb₂O₅, SrTa₂O₆, LaLuO₃ and a bismuth borate.", "electronic_dielectric_constant": 3.05, "static_dielectric_constant": 6.2, "mean_born_charges_e": {"B": 2.13, "N": -2.11, "O": -1.84, "Si": 3.33}}, "run_times": ["r²SCAN+rVV10 relaxation, perturbation theory with a field and Allen–Feldman sums in our DFT code (98 atoms): 308 s on 16 vCPUs (AMD EPYC)."]}